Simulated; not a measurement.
{"formula": "La4Au2N", "space_group": "Cmce", "property": "optical response and colour of a metal", "method": {"name": "r²SCAN", "program": "dft", "known_error": "In our tests on 21 metals, its reflectance near 633 nm missed the measured one by 4 percentage points in the median, but by 19 to 28 in copper, TiN and AuAl₂, and in an earlier test by 38 in VN."}, "notes": ["The spectrum is that of independent particles, without local fields or spin–orbit coupling. The free electrons' damping isn't calculated, but taken as 0.1 eV. The transitions between bands are smeared by 0.1 eV, and their lifetimes, which would smooth peaks and dips, are left out.", "A reflectance is a flat surface's at normal incidence, and the colour is that of its mirror reflection in daylight. They and ε are means over polarisations. The film is free-standing and has that mean ε, and the sunlight is AM1.5G. The sphere is far smaller than the wavelength, and a value for a range is a mean over photon energy.", "r²SCAN puts the filled d bands of Au too high, so any transitions from them begin too low, in a true metal by some tenths of an eV. r²SCAN misplaces the f levels of La, so the transitions from or to them are unreliable.", "The lowest plasmon is taken as the first energy at which ε₁ rises through zero with an ε₂ under 2, or under 5 if that zero is sharp. The strongest peak of energy loss can lie far higher. Over 8 eV ε₁ often grazes zero, so the plasmon can be many eV wide, and another zero could have counted. Its energy hasn't been tested against measurement."], "structure": {"cell": {"a": 7.221, "b": 14.675, "c": 7.302}, "sites": [["La", "8e", 0.25, 0.022, 0.25], ["La", "8f", 0, 0.1755, 0.9393], ["Au", "8f", 0, 0.1251, 0.5311], ["N", "4a", 0, 0, 0]], "relaxed_in": "r²SCAN", "starting_structure": "a calculated one from the Alexandria database"}, "values": {"unscreened_plasma_energy_of_free_electrons_eV": 2.51, "least_unscreened_plasma_energy_over_polarisations_eV": 1.3, "polarisation_of_plasmon_and_onset": "along c", "lowest_plasmon_eV": 11.49, "interband_onset_eV": null, "reflectance_percent": {"450 nm": 40, "550 nm": 50, "633 nm": 54, "650 nm": 55}, "permittivity_at_633_nm": {"ε1": -4.2, "ε2": 12}, "interband_ε2": {"0.5 eV": 54, "0.75 eV": 30, "1 eV": 28, "1.25 eV": 25, "1.5 eV": 21, "2 eV": 12, "3 eV": 5.4, "5 eV": 6.9}, "plasmonic_quality_−ε1/ε2_at_633_nm": 0.35, "colour_CIELAB": {"L*": 76, "a*": -2, "b*": 11, "C*": 11}, "sunlight_absorbed_by_an_opaque_piece_percent": 45, "daylight_through_a_10_nm_film_percent": 40, "width_of_hyperbolic_range_eV": 0.0, "absorption_of_a_small_sphere_in_water_um2_per_um3": {"400 to 700 nm": 30, "700 to 1350 nm": 6.5}, "mean_interband_ε2_from_800_to_2500_nm": 29}, "ground_state": {"method": "r²SCAN", "program": "dft", "energy_above_hull_meV_per_atom": 40, "magnetic_order": "none"}, "notes_on_the_results": {"notes": ["The free electrons' plasma energy is 2.51 eV (2.7 along a, 1.3 along b and 3.2 along c). The plasmon is given for light polarised along c, where the crystal conducts best. That polarisation's ε₁ first rises through zero at 3.37 eV, but with an ε₂ of 4.4 that is too damped to count as a plasmon. With such a loss a zero counts only if its width is under a fifth of its energy, and this one's width is 1.98 eV. The lowest zero that is sharp, or has little loss, is the plasmon at 11.49 eV.", "Up to 8 eV, the mean ε₂ of the transitions between bands has a local peak of 7.1 at 5.1 eV. For light polarised along c, the ε₂ of the transitions between bands is already over 1 at 0.3 eV, the lowest energy that is looked at, so no onset is given. A clear window, in which it stays under 1 just above the plasmon, is looked for only where the plasmon lies under 5 eV.", "At 633 nm, by axis, ε is −4.7 + 10i along a, −1.2 + 13i along b and −6.8 + 13i along c. Depending on the polarisation, it reflects 55% along a, 48% along b and 60% along c, a contrast of 11 points by the unrounded values.", "Between 0.5 and 5 eV, a small sphere of it in water absorbs with its most prominent peak at 2.80 eV, where its cross-section for each volume is 43 μm² per μm³ and ε is −3.1 + 5.8i for the polarisation that absorbs most. The sphere's plasmon needs ε₁ near −3.5 and a small ε₂.", "From 0.3 eV, the lowest energy that is looked at, to 1.14 eV, ε₁ is negative for one polarisation and positive for another, and that is the widest of several such stretches. But to count as hyperbolic it has to be larger in size than ε₂ in both, and no such range is 0.05 eV wide. Within that stretch it comes nearest at 0.30 eV, where ε is −71 + 146i along a, 33 + 68i along b and −110 + 174i along c."]}, "run_times": {"this_property": ["r²SCAN single point with independent-particle optics (14 atoms, 144 k-points, 36-point k-mesh for the optics, 290 bands, k·p interpolation between the k-points): 3.4 min on 4 vCPUs (AMD EPYC)."]}}